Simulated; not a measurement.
{"formula": "ZnS", "space_group": "F-43m", "property": "a dopant's or impurity's charge states, levels and formation energy", "of": {"defect": "interstitial Mg"}, "series": ["Guests between the atoms in ZnS (F-43m)", "Mg between the atoms in different crystals"], "results": {"r²SCAN": {"method": {"name": "r²SCAN supercell at one k-point, searched from several starting structures in PBEsol, with more supplied afterwards, corrected for its size, and set against HSE06's band edges, with the energies of the states that are stable or nearly so from a larger supercell of 128 atoms", "program": "VASP 6.6.1 for the supercells and the alignment of the band edges, and our DFT code for the host's permittivities, gap in HSE06 and competing phases, with our own scripts for the search, the relaxations and the size correction", "known_error": "As it's run here, against 10 measured levels of interstitials (all in Si or Ge), this method was 0.08 eV off on average, or 7% of the gap (18% at worst), where guessing mid-gap is 27% off. Any that it didn't find in the gap (2) count as at its edge. That passed our mark. The tests of the method as it's run here weren't blind: the calculation, and our rules for which values count, were refined after results on those cases had been seen, though nothing was fitted to them. Formation energies were checked only for 8 interstitial 3d metals in Si, and were 0.43 eV (16%) from measured ones on average, and mostly too low.", "formation_energies": "They are VASP's, all raised by 0.01 eV, which is our DFT code's difference from it on single points at a charge of +2, each with its own elements. That is because VASP's PAW files here are lighter."}, "values": {"host_band_gap_in_HSE06_eV": 3.38, "stable_charges": [2, 0], "further_charges_may_be_stable": true, "transition_levels": [{"charges": "+2/0", "below_conduction_band_eV": 0.77}], "formation_energy_with_fermi_level_at_valence_band_top_eV": {"+2": -1.24, "+1": 1.56, "0": 3.97}, "formation_energy_with_fermi_level_in_mid_gap_eV": 2.14, "growth_for_these_energies": {"favours_the_defect": "most", "chemical_potentials_from_elements_at_0_K_eV": {"Mg": -1.39}, "in_equilibrium_with": ["elemental Zn", "solid MgS from the Materials Project"]}, "capture_of_a_carrier": {"charge_before": 0, "captures": "hole", "zero_phonon_line_eV": 2.41, "relaxation_energy_eV": 0.41, "mean_phonon_energy_meV": 37, "huang_rhys_factor": 11.1, "classical_barrier_to_nonradiative_capture_eV": 2.45, "emission_peak_if_radiative_eV": 2.0, "emission_width_at_300_K_eV": 0.37}}, "bader_charges": {"method": "Bader's partition of r²SCAN's density in our DFT code, on VASP's structures and spins, in units of e. They are usually much smaller than formal charges.", "by_the_cell's_charge": {"+2": {"guest": 1.68, "nearest_neighbours": [{"element": "S", "count": 4, "mean_charge": -1.13, "in_the_perfect_crystal": -0.97}]}, "0": {"guest": 1.67, "nearest_neighbours": [{"element": "Zn", "count": 1, "mean_charge": 0.04, "in_the_perfect_crystal": 0.97}, {"element": "S", "count": 4, "mean_charge": -1.12, "in_the_perfect_crystal": -0.97}]}}}, "second_code": {"method": "Our DFT code repeated the stable states in r²SCAN as single points on VASP's structures and spins, with its own PAW files and its own energies of the elements. It then searched each for a lower electronic state, with the spin free and the atoms held. The structures, the band edges, any change in a larger supercell and any hydrogen-like estimate are taken from the first calculation, so those aren't checked.", "levels_above_valence_band": {"(+2/0)": {"dft_eV": 2.61, "difference_as_percent_of_the_gap": 0.2}}, "formation_energy_from_the_elements_in_mid_gap": {"VASP_eV": 0.75, "dft_eV": 0.76, "difference_as_percent": 1.1}, "search_by_charge": {"+2": "It found no state more than 0.05 eV lower.", "0": "It found no state more than 0.05 eV lower."}}}, "HSE06": {"method": {"name": "HSE06 supercell at one k-point, with the atoms relaxed from where r²SCAN left them after a search in PBEsol, and also from where the other hybrid did, and from the structures that were supplied afterwards, and corrected for its size, with r²SCAN's changes of energy in a larger supercell of 128 atoms", "program": "Our DFT code, after the semilocal runs in VASP 6.6.1, with our own scripts for the search, the relaxations and the size correction", "known_error": "As it's run here, against 9 measured levels of interstitials (all in Si or Ge), this method was 0.13 eV off on average, or 12% of the gap (28% at worst), where guessing mid-gap is 26% off. Any that it didn't find in the gap (2) count as at its edge. That missed our pass mark, since it lacked over a fifth of the levels. It gave no value for 1 more. The tests of the method as it's run here weren't blind: the calculation, and our rules for which values count, were refined after results on those cases had been seen, though nothing was fitted to them."}, "values": {"host_band_gap_eV": 3.38, "stable_charges": [2, 0], "further_charges_may_be_stable": true, "transition_levels": [{"charges": "+2/0", "above_valence_band_eV": 2.75, "below_conduction_band_eV": 0.63}]}}, "DD-RSH-CAM": {"method": {"name": "DD-RSH-CAM supercell at one k-point, with the atoms relaxed from where r²SCAN left them after a search in PBEsol, and from the structures that were supplied afterwards, and corrected for its size, with r²SCAN's changes of energy in a larger supercell of 128 atoms", "program": "Our DFT code, after the semilocal runs in VASP 6.6.1, with our own scripts for the search, the relaxations and the size correction", "known_error": "As it's run here, against 9 measured levels of interstitials (all in Si or Ge), this method was 0.23 eV off on average, or 20% of the gap (54% at worst), and mostly too high, where guessing mid-gap is 26% off. Any that it didn't find in the gap (2) count as at its edge. That missed our pass mark, since it lacked over a fifth of the levels. It gave no value for 1 more. The tests of the method as it's run here weren't blind: the calculation, and our rules for which values count, were refined after results on those cases had been seen, though nothing was fitted to them."}, "values": {"host_band_gap_eV": 4.09, "stable_charges": [2, 0], "further_charges_may_be_stable": true, "transition_levels": [{"charges": "+2/0", "above_valence_band_eV": 3.33, "below_conduction_band_eV": 0.77}]}}}, "formation_energy_from_the_elements_in_mid_gap": {"about": "The guest comes from its element at 0 K, and any atom that it replaces returns to its own, so no compound limits their chemical potentials. The Fermi level is in the middle of HSE06's gap, and each method has its own lowest charge there. The elements have r²SCAN's structures and magnetic orders in each method, but for weak moments and moves worth under 0.05 eV, and any change that r²SCAN found in a larger supercell is added in each. Unless it's noted otherwise, the r²SCAN and rev-vdW-DF2 values are VASP's, shifted by our DFT code's difference from it on single points in r²SCAN. The HSE06 value comes from the same code and supercells as its levels, with no dispersion forces. The rev-vdW-DF2 value comes from single points in VASP on r²SCAN's structures and spins, at each charge within 0.5 eV of the lowest in r²SCAN. HSE06's and rev-vdW-DF2's formation energies haven't been checked against measurements.", "r²SCAN": {"program": "VASP, shifted towards our DFT code", "charge": 2, "energy_eV": 0.76}, "HSE06": {"program": "our DFT code", "charge": 2, "energy_eV": 0.87, "by_charge_with_fermi_level_at_valence_band_top_eV": {"+2": -2.5, "0": 2.99}}, "rev-vdW-DF2": {"program": "VASP, shifted towards our DFT code", "charge": 2, "energy_eV": 0.89}, "agreement": {"on_the_sign": "they agree", "spread_eV": 0.13, "spread_as_percent_of_the_mean_size": 15}}, "explaining_quantities": {"about": "These are for the first supercell, and the charges that came out stable, except those whose energy is only an estimate. Each functional relaxes from the last one's structure, and stops once it's predicted to gain under 8 meV more (16 in r²SCAN, after its first step), so distances may be a few hundredths of an Å off its own minimum, or still the last one's. One k-point can split bonds that should be equal, by as much as 6% for a soft centre in a narrow gap, and so a splitting of that size doesn't show a real distortion. A guest's move off its site may be false too. Orbitals are Kohn–Sham ones at the supercell's one k-point, which misses the band edges, and count from that functional's own valence-band top with no correction for the cell's charge, so they aren't transition levels. The nearest atoms needn't all be bonded.", "host_band_edges_on_r²SCAN's_structure_with_the_mean_potentials_aligned": {"r²SCAN": {"valence_band_top_eV": 0.0, "conduction_band_bottom_eV": 2.7}, "HSE06": {"valence_band_top_eV": -0.45, "conduction_band_bottom_eV": 2.92}}, "host_static_permittivity_in_r²SCAN_principal_values": [8.5, 8.5, 8.5], "r²SCAN": {"moments_and_shares": "within VASP's atomic spheres", "by_charge": {"+2": {"nearest_atoms_Å": {"S": [2.34, 2.34, 2.35, 2.35], "Zn": [2.88, 2.89, 2.89, 2.89, 2.89, 2.9]}, "largest_move_of_a_host_atom_Å": 0.2, "the_cell's_moment_μB": 0, "highest_filled_orbital": {"eV": -0.18, "percent_on_the_guest": 0}, "lowest_empty_orbital": {"eV": 3.39, "percent_on_the_guest": 2}}, "0": {"nearest_atoms_Å": {"S": [2.4, 2.45, 2.5, 2.51], "Zn": [2.54]}, "largest_move_of_a_host_atom_Å": 2.53, "the_cell's_moment_μB": 0, "highest_filled_orbital": {"eV": 2.0, "percent_on_the_guest": 1}, "lowest_empty_orbital": {"eV": 3.66, "percent_on_the_guest": 0}}}}, "HSE06": {"moments_and_shares": "Hirshfeld's and Voronoi's, in our DFT code", "by_charge": {"+2": {"nearest_atoms_Å": {"S": [2.35, 2.35, 2.36, 2.36], "Zn": [2.88, 2.88, 2.88, 2.88, 2.89, 2.89]}, "largest_move_of_a_host_atom_Å": 0.19, "the_cell's_moment_μB": 0, "highest_filled_orbital": {"eV": -0.22, "percent_on_the_guest": 0}, "lowest_empty_orbital": {"eV": 4.09, "percent_on_the_guest": 6}}, "0": {"nearest_atoms_Å": {"S": [2.38, 2.44, 2.49, 2.5], "Zn": [2.53]}, "largest_move_of_a_host_atom_Å": 2.53, "the_cell's_moment_μB": 0, "highest_filled_orbital": {"eV": 2.35, "percent_on_the_guest": 3}, "lowest_empty_orbital": {"eV": 4.38, "percent_on_the_guest": 2}}}}, "DD-RSH-CAM": {"moments_and_shares": "Hirshfeld's and Voronoi's, in our DFT code", "by_charge": {"+2": {"nearest_atoms_Å": {"S": [2.33, 2.33, 2.34, 2.34], "Zn": [2.88, 2.89, 2.89, 2.89, 2.89, 2.89]}, "largest_move_of_a_host_atom_Å": 0.19, "the_cell's_moment_μB": 0, "highest_filled_orbital": {"eV": -0.24, "percent_on_the_guest": 0}, "lowest_empty_orbital": {"eV": 4.83, "percent_on_the_guest": 6}}, "0": {"nearest_atoms_Å": {"S": [2.36, 2.42, 2.47, 2.49], "Zn": [2.52]}, "largest_move_of_a_host_atom_Å": 2.52, "the_cell's_moment_μB": 0, "highest_filled_orbital": {"eV": 2.73, "percent_on_the_guest": 4}, "lowest_empty_orbital": {"eV": 5.12, "percent_on_the_guest": 2}}}}}, "structure": {"host": {"relaxed_in": "r²SCAN", "relaxed_by": "our DFT code", "cell": {"a": 5.39}, "sites": [["Zn", "4a", 0, 0, 0], ["S", "4c", 0.25, 0.25, 0.25]], "starting_structure": "a measured one from the Crystallography Open Database"}, "defect_in_r²SCAN": {"supercell_vectors_Å": [[-8.085, 0.0, 8.085], [0.0, 8.085, 8.085], [-8.085, 8.085, 0.0]], "the_16_nearest_atoms_from_the_guest_by_charge_Å": {"+2": [["S", -1.35, 1.35, 1.35], ["S", 1.36, 1.35, -1.36], ["S", -1.36, -1.36, -1.36], ["S", 1.36, -1.36, 1.36], ["Zn", 0.0, -2.88, -0.01], ["Zn", -2.89, 0.02, 0.01], ["Zn", 2.89, 0.01, 0.0], ["Zn", 0.0, 0.01, -2.89], ["Zn", 0.0, 0.01, 2.89], ["Zn", 0.01, 2.9, -0.01], ["S", -4.06, -1.37, 1.37], ["S", -1.37, -1.37, 4.06], ["S", -1.37, -4.07, 1.36], ["S", 1.37, 4.06, 1.37], ["S", 1.37, -1.37, -4.06], ["S", 4.07, 1.37, 1.37]], "0": [["S", 1.4, 1.34, 1.43], ["S", -1.35, 1.54, -1.34], ["S", 1.48, -1.42, -1.42], ["S", -1.44, -1.43, 1.48], ["Zn", -1.42, -1.61, -1.35], ["Zn", -2.62, 0.04, -2.64], ["Zn", 2.68, 2.64, 0.0], ["Zn", -0.01, 2.66, 2.71], ["Zn", 2.72, -2.72, 0.01], ["Zn", 0.0, -2.72, 2.73], ["Zn", 0.03, 2.74, -2.71], ["Zn", -2.72, 2.73, 0.04], ["Zn", 2.74, 0.0, -2.72], ["Zn", 2.72, -0.04, 2.74], ["Zn", -2.73, 0.0, 2.75], ["Zn", 0.15, -2.76, -2.84]]}}}, "notes": {"on all the methods": ["Charges from +2 to 0 were calculated, in a supercell of 54 atoms whose images lie 11.4 Å apart. There, at one mean-value k-point, away from Γ, VASP relaxed 37 defect structures with PBEsol, and then, with r²SCAN, the best at each charge that the defect held. A relaxation stops, often at its first step in the second functional, once it is predicted to gain under 4 meV more in the first or 8 meV in the second (16 after its first step), and that gain is counted. One that runs out of steps may have up to 50 meV left. The size correction (after Kumagai and Oba) uses a static permittivity of 8.5. Of the structures in PBEsol, 24 began from random places, at a charge of +2. An earlier best structure at each such charge was also relaxed further in PBEsol, towards a tolerance of 0.2 meV. Where PBEsol left other forms near the best there, the lowest few were relaxed in r²SCAN too. Last, two in PBEsol began from the best structure of a nearby charge. That stage found no clearly lower state that is counted. After all that, two more structures were supplied, since other runs of ours suggested a lower state or a further stable charge. At +1 and 0 there were two that we had reached by relaxations, at this charge or others, from a starting structure with the guest in a host atom's place and that atom beside it. Each was relaxed in r²SCAN in the first supercell and, if it was sound there, in the larger one, which decides. That lowered r²SCAN's own state by 0.96 eV at +1 and 2.31 eV at 0. Each form that we had reached so was also tried in PBEsol at any nearby charge where it seemed promising, and only the best were supplied.", "No run was made at a negative charge, since the search stops where PBEsol shows no level of the defect's own for more electrons, so such a state isn't ruled out.", "But for what was supplied, only its likeliest places and some random ones were calculated, so a lower one may have been missed.", "A guest that takes a host atom's site, and leaves that atom between the others, can count as this defect too, but the search often misses such forms. The values aren't compared with those of the two as separate defects, which may cost less.", "At a charge of 0 it has in effect taken one Zn's site in the first supercell, so the atom without a site is the host's.", "Only the nearest neighbours are listed, so longer bonds may be left out.", "Every value leaves out spin–orbit coupling, which in r²SCAN narrows the host's gap by 0.02 eV (1%).", "The host was relaxed with its symmetry kept. On a coarser k-mesh that both codes took, VASP's gap with the supercell's PAW files differs from our DFT code's in HSE06 by −0.023 eV (−0.7%), and in DD-RSH-CAM by −0.018 eV (−0.4%).", "DD-RSH-CAM's share of exact exchange comes from the electronic permittivity in r²SCAN, and wasn't made self-consistent. Fitted to the screening in the random-phase approximation on r²SCAN's bands, its inverse range is 1.30 Å⁻¹.", "The search can still miss a lower structure. In 91 settled defects of a random sample, twelve further random starting structures at each charge that they held lowered the least energy at some Fermi level by over 0.1 eV in 11, in r²SCAN's first supercell. The median of those falls was 0.4 eV (17% of the gap), and the largest 1.9 eV. Counting unstable charges too, 27 of 424 states fell by over 0.1 eV. This record's search had one more round than was tested there, and how often that still misses a structure wasn't measured.", "To scale any error here, 0.1 eV is 3% of this crystal's gap in HSE06. The tests and other runs of ours that the methods' notes cite mostly used earlier builds of the programs."], "on r²SCAN": ["Aligned by the mean electrostatic potential, HSE06's valence-band top lies 0.45 eV below r²SCAN's, and its conduction-band bottom 0.22 eV above r²SCAN's, whose gap is 2.70 eV with the supercell's settings. Unless it is said below, a deep level stays put while those edges move, so its depth changes by that edge's shift.", "With r²SCAN, VASP also relaxed the states that are stable or nearly so in a larger supercell, of 128 atoms whose images lie 15.2 Å apart, and corrected them likewise. That changed their energies by −0.03 eV at +2, −0.05 eV at +1, −0.01 eV at +1 with the electron trapped and −0.08 eV at 0. The results include those changes, while the structures and the relaxation that follows a capture are the first cell's. Any other charge takes the change of the nearest one that was repeated without a trapped carrier. Counting from the valence-band top, the first cell alone gave (+2/0) at 2.63 eV.", "The level (+2/0) takes more than one electron at once (negative U), and there the charge +1 lies 0.19 eV higher.", "At a charge of +2, it has 4 S at 2.35 Å. At a charge of 0, it has 4 S at 2.40 to 2.51 Å and 1 Zn at 2.54 Å, and one Zn atom has moved 2.5 Å away from it.", "From its element at 0 K, whatever else that would form, it costs 1.39 eV less.", "At a charge of 0 the defect can capture a hole from the valence-band top, which frees 2.41 eV. The atoms then move, by 2.1 amu^½ Å in mass-weighted distance, and give 0.41 eV to phonons, so the emission peaks at 2.00 eV. Of that relaxation, 0.11 eV is the correction for the cell's size, mostly for the ions' polarisation beyond it. The motion and its forces are only those within the cell. By the forces that set off that motion, the phonons' mean energy is 37 meV, and so the Huang–Rhys factor is 11. That makes the band 0.29 eV wide at half its height in the cold, and 0.37 eV at 300 K. The two states' parabolas cross 2.5 eV up, which is the classical barrier to capture without light. Any error in HSE06's gap passes into these energies. This capture is at the level (+1/0), 2.41 eV above the valence-band top and 0.97 eV below the conduction-band bottom. That isn't among the levels above, since the state at a charge of +1 misses being stable by 0.19 eV where it comes nearest. In that state, with one unpaired electron and 46% of the atoms' spin on one Zn, it has 4 S at 2.36 to 2.48 Å and 1 Zn at 2.64 Å, and one Zn atom has moved 2.5 Å away from it. Stiff modes rule the phonons' mean energy, so the Huang–Rhys factor is a lower bound. In our tests of an earlier version of this method in GaN, emission peaks were 0.15 to 0.9 eV too low, or 4 to 26% of its gap.", "With the Fermi level less than 0.62 eV above the valence-band top its energy is below zero, so it would form until it had pushed the Fermi level back.", "HSE06 often makes so wide a gap too narrow, by a few tenths of an eV or, in the widest, by over 2 eV, so levels may lie further from one edge or both than is given, and one just inside the true gap may be missed. The edges' error also passes into the formation energies of charged states, and of those with a shallow or localised carrier.", "The chemical potentials rest on energies at 0 K in r²SCAN, by our DFT code, of the elements, the host and any competing phases, each relaxed within its symmetry and searched for lower magnetic states in small cells. Those phases were picked from lists of known and predicted crystals by earlier calculations and learned potentials' estimates, so one may have been missed. Unmeasured cells that seem to be only the host with a little of the guest weren't counted."], "on HSE06": ["Our DFT code then relaxed the perfect cell and seven of the defect's structures in HSE06, on the same lattice. The perfect cell's atoms hardly moved. The valence-band top is the perfect cell's highest level, moved by HSE06's step from its k-point to the true top, and the gap of 3.4 eV is HSE06's by our DFT code.", "At each structure's end our DFT code searched for a lower electronic state, with the net spin free. The atoms were held in that search, so it can miss a state that is lower only once they have moved. For the states that count it found none more than 0.03 eV lower.", "At a charge of 0 the defect was also relaxed from the structure and spin that it has in DD-RSH-CAM, which gave a lower state than it had until then. Last, this hybrid relaxed the defect straight from each supplied structure. At +1 and 0 that gave the state that counts, whose gain on relaxing is from there.", "With r²SCAN, VASP also relaxed the states that are stable or nearly so in a larger supercell, of 128 atoms whose images lie 15.2 Å apart, and corrected them likewise. That changed their energies by −0.03 eV at +2, −0.05 eV at +1 and −0.08 eV at 0. HSE06 wasn't run in that cell, and its energies at those charges are given the same changes. Any other charge takes the change of the nearest one that was repeated without a trapped carrier. Where its own electron is spread and not trapped, that state takes the change of the one without it.", "As the Fermi level rises through the gap, the defect's charge goes from +2 to 0. (+2/0) lies 2.75 eV above the valence-band top and 0.63 eV below the conduction-band bottom. It takes more than one electron at once (negative U), and there the charge +1 lies 0.21 eV higher. No negative state was found to be stable in the gap.", "Counting from the valence-band top, the study from r²SCAN's energies, in the same gap, has (+2/0) at 2.60 eV.", "At a charge of +2, it has 4 S at 2.36 Å. At a charge of 0, it has 4 S at 2.38 to 2.50 Å and 1 Zn at 2.53 Å, and one Zn atom has moved 2.5 Å away from it.", "The defect's own relaxation in HSE06 gained 0.00 eV at +2, 0.01 eV at +1 and 0.02 eV at 0.", "The following capture's numbers are only for information, and aren't settled, since one of its two states isn't counted as stable. At a charge of 0 the defect can capture a hole from the valence-band top, which frees 2.54 eV. The atoms then move, by 2.4 amu^½ Å in mass-weighted distance, and give 0.43 eV to phonons, so the emission peaks at 2.11 eV. Of that relaxation, 0.10 eV is the correction for the cell's size, mostly for the ions' polarisation beyond it. The motion and its forces are only those within the cell. By the forces that set off that motion, the phonons' mean energy is 36 meV, and so the Huang–Rhys factor is 12. That makes the band 0.29 eV wide at half its height in the cold, and 0.38 eV at 300 K. The two states' parabolas cross 2.6 eV up, which is the classical barrier to capture without light. Any error in HSE06's gap passes into these energies. This capture is at the level (+1/0), 2.54 eV above the valence-band top and 0.84 eV below the conduction-band bottom. That isn't among the levels above, since the state at a charge of +1 misses being stable by 0.21 eV where it comes nearest. In that state, with one unpaired electron and 35% of the atoms' spin on one Zn, it has 4 S at 2.34 to 2.47 Å and 1 Zn at 2.65 Å, and one Zn atom has moved 2.5 Å away from it.", "HSE06 often makes so wide a gap too narrow, by a few tenths of an eV or, in the widest, by over 2 eV, so levels may lie further from one edge or both than is given, and one just inside the true gap may be missed."], "on DD-RSH-CAM": ["Our DFT code then relaxed the perfect cell and six of the defect's structures in DD-RSH-CAM, on the same lattice. The perfect cell's atoms hardly moved. The valence-band top is the perfect cell's highest level, moved by DD-RSH-CAM's step from its k-point to the true top, and the gap of 4.1 eV is DD-RSH-CAM's by our DFT code. DD-RSH-CAM's share of exact exchange falls from 100% at short range to 18% at long range, which is the inverse of the crystal's electronic permittivity, and is half way between at 0.4 Å.", "At each structure's end our DFT code searched for a lower electronic state, with the net spin free. The atoms were held in that search, so it can miss a state that is lower only once they have moved. For the states that count it found none more than 0.03 eV lower.", "Last, this hybrid relaxed the defect straight from each supplied structure. At +1 and 0 that gave the state that counts, whose gain on relaxing is from there.", "With r²SCAN, VASP also relaxed the states that are stable or nearly so in a larger supercell, of 128 atoms whose images lie 15.2 Å apart, and corrected them likewise. That changed their energies by −0.03 eV at +2, −0.05 eV at +1 and −0.08 eV at 0. DD-RSH-CAM wasn't run in that cell, and its energies at those charges are given the same changes. Any other charge takes the change of the nearest one that was repeated without a trapped carrier. Where its own electron is spread and not trapped, that state takes the change of the one without it.", "As the Fermi level rises through the gap, the defect's charge goes from +2 to 0. (+2/0) lies 3.33 eV above the valence-band top and 0.77 eV below the conduction-band bottom. It takes more than one electron at once (negative U), and there the charge +1 lies 0.17 eV higher. No negative state was found to be stable in the gap.", "Counting from the valence-band top, the study from r²SCAN's energies, in HSE06's gap of 3.4 eV, has (+2/0) at 2.60 eV. That puts (+2/0) 0.77 eV below HSE06's conduction-band bottom.", "At a charge of +2, it has 4 S at 2.34 Å. At a charge of 0, it has 4 S at 2.36 to 2.49 Å and 1 Zn at 2.52 Å, and one Zn atom has moved 2.5 Å away from it.", "The defect's own relaxation in DD-RSH-CAM gained 0.01 eV at +2, 0.03 eV at +1 and 0.04 eV at 0.", "The following capture's numbers are only for information, and aren't settled, since one of its two states isn't counted as stable. At a charge of 0 the defect can capture a hole from the valence-band top, which frees 3.16 eV. The atoms then move, by 2.3 amu^½ Å in mass-weighted distance, and give 0.45 eV to phonons, so the emission peaks at 2.71 eV. Of that relaxation, 0.11 eV is the correction for the cell's size, mostly for the ions' polarisation beyond it. The motion and its forces are only those within the cell. By the forces that set off that motion, the phonons' mean energy is 36 meV, and so the Huang–Rhys factor is 12. That makes the band 0.30 eV wide at half its height in the cold, and 0.39 eV at 300 K. The two states' parabolas cross 4.1 eV up, which is the classical barrier to capture without light. Any error in DD-RSH-CAM's gap passes into these energies. This capture is at the level (+1/0), 3.16 eV above the valence-band top and 0.93 eV below the conduction-band bottom. That isn't among the levels above, since the state at a charge of +1 misses being stable by 0.17 eV where it comes nearest. In that state, with one unpaired electron and 35% of the atoms' spin on one Zn, it has 4 S at 2.32 to 2.45 Å and 1 Zn at 2.63 Å, and one Zn atom has moved 2.5 Å away from it."]}, "run_times": ["HSE06 single point, with a search for lower states, in our DFT code (54 atoms): 116 s on 8 vCPUs (AMD EPYC).", "HSE06 relaxation, with a search for lower states, in our DFT code, 6 runs (54 to 55 atoms): 53 to 2,844 s each on 8 vCPUs (AMD EPYC, Intel Xeon).", "HSE06 band edges of the host in our DFT code (2 atoms): 4 s on 16 vCPUs (AMD EPYC).", "DD-RSH-CAM single point, with a search for lower states, in our DFT code (54 atoms): 165 s on 8 vCPUs (AMD EPYC).", "DD-RSH-CAM relaxation, with a search for lower states, in our DFT code, 6 runs (54 to 55 atoms): 70 to 1,822 s each on 8 vCPUs (AMD EPYC, Intel Xeon).", "DD-RSH-CAM band edges of the host in our DFT code (2 atoms): 7 s on 16 vCPUs (AMD EPYC).", "HSE06 relaxation, with a search for lower states, in our DFT code, 2 runs (55 atoms): 13 to 14 s each on one H100.", "HSE06 single point, with a search for lower states, in our DFT code (55 atoms): 11 s on one H100.", "DD-RSH-CAM relaxation, with a search for lower states, in our DFT code, 2 runs (55 atoms): 27 to 33 s each on one H100.", "DD-RSH-CAM single point, with a search for lower states, in our DFT code (55 atoms): 15 s on one H100.", "HSE06 single point of a reference in our DFT code (2 atoms): 17 s on 8 vCPUs (AMD EPYC).", "r²SCAN single point, with a search for lower states, in our DFT code, 3 runs (54 to 55 atoms): 28 to 119 s each on 8 vCPUs (AMD EPYC, AMD EPYC 9755, Intel Xeon).", "r²SCAN single point of a reference in our DFT code (2 atoms): 6 s on 8 vCPUs (Intel Xeon)."]}